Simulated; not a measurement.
{"material": "amorphous C₆₇B₂₆Si₇ at 3.052 g/cm³", "family": "covalent amorphous films", "design": {"base": "C", "second": "B", "second_percent": 26, "third": "Si", "third_percent": 7, "fourth": null, "fourth_percent": 0, "packing": 102}, "nominal_atomic_percent": {"B": 26.0, "C": 67.0, "Si": 7.0}, "method": "One cell of this glass, which learned potentials quenched from the melt and DFT then relaxed. One cell's values scatter about the glass's. Springs hindered gas molecules from forming while it was hot, and where there is Si they also hinder any O from bonding to C or H. The density is an input. So fast a quench leaves far more dangling bonds than a real film has, and the composition may really crystallise or unmix. VASP then calculated the cells in r²SCAN+rVV10 at one k-point, without spin. A cell counts as relaxed if no force is over 0.15 eV/Å. A learned potential proposes how the ions follow a strain or a field, and directions in which it slides are pinned. That can leave one cell's modulus a fifth too high. The moduli are Voigt's averages, an upper bound. Neighbours are counted within 0.4 Å of the sum of their covalent radii but not across four-membered rings, and their means are over the atoms other than hydrogen. The mean bond length averages each kind of bond's median, and leaves out bonds to hydrogen. The formation energy is from the elements' crystals and molecules, whose runs had their own cutoff and k-meshes, with no correction. The electrons' responses are plain r²SCAN's. The spectrum is of independent electrons on a finer mesh, with the empty bands raised by HSE06's shift. The index is at 633 nm, from ε∞ in a finite field, with that spectrum's dispersion. A defect's absorption can pull a cell's index below √ε∞.", "check_against_measurements": {"summary": "Against measurements on deposited films, at their measured densities, this method's mean error, and its root-mean-square error in a change, were: Young's modulus 15% high and 31% (9 cases, and 4 with no value); index 31% high and 76% (10 cases, and 7 with no value); dielectric constant κ 4% low and 23% (13 cases, and 1 with no value). Over amorphous materials of all sorts, they were 1% high and 2% for 50 bond lengths, and 1% high and 13% for 53 coordination numbers. The index did no better than predicting no change. No formation energy or thermal conductivity was compared.", "properties": {"Young's modulus": {"bar": "missed, with an error in a change of 31%, against a bar of 22% and 143% for predicting no change", "least_change_taken_as_resolved": "37%"}, "dielectric constant κ": {"bar": "missed, with an error in a change of 23%, against a bar of 15% and 40% for predicting no change", "least_change_taken_as_resolved": "27%"}, "mean bond length": {"bar": "missed, with an error in a change of 2.7% among films, against a bar of 2% and 22% for predicting no change", "least_change_taken_as_resolved": "4%"}, "mean coordination number": {"bar": "missed, with an error in a change of 13% (15% among films), against a bar of 10% and 69% for predicting no change", "least_change_taken_as_resolved": "17%"}}, "failed": {"refractive index": "an error in a change of 76%, against a bar of 3.5% and 18% for predicting no change"}}, "atoms_in_the_cell": {"B": 26, "C": 67, "Si": 7}, "density_g_per_cm3": 3.052, "youngs_modulus_gpa": 499.403, "mean_coordination": 4.08, "mean_bond_length_angstrom": 1.647, "formation_energy_ev_per_atom": 0.503, "pressure_gpa": 10.635, "bulk_modulus_gpa": 314.682, "shear_modulus_gpa": 202.106, "failures": [], "structure_from_the_learned_potential": {"cubic_cell_side_angstrom": 8.869, "positions_angstrom": {"B": [[3.822, 5.568, 1.34], [5.252, 1.496, 7.862], [8.125, 0.703, 7.53], [1.62, 7.871, 8.557], [5.217, 4.137, 6.948], [1.184, 6.947, 2.656], [3.921, 1.517, 1.886], [1.362, 8.565, 5.937], [7.942, 1.502, 3.49], [7.446, 3.091, 5.977], [8.391, 2.328, 1.817], [7.874, 4.143, 7.772], [4.732, 3.684, 2.578], [3.46, 2.142, 4.033], [6.545, 8.238, 4.105], [5.042, 6.973, 2.303], [4.823, 8.048, 0.029], [2.924, 0.905, 0.506], [3.975, 1.038, 5.538], [2.021, 5.239, 4.163], [5.754, 3.96, 0.637], [7.665, 0.677, 5.865], [6.755, 8.459, 0.649], [0.963, 1.523, 7.818], [0.99, 4.508, 6.264], [8.692, 7.645, 8.153]], "C": [[0.051, 3.451, 5.303], [4.034, 0.396, 8.341], [7.101, 4.616, 0.264], [6.527, 1.766, 5.579], [6.683, 4.432, 6.468], [5.24, 0.662, 2.072], [5.622, 5.305, 4.37], [2.759, 7.309, 7.215], [0.933, 5.524, 1.915], [1.209, 2.203, 1.614], [3.741, 6.137, 7.542], [5.284, 3.871, 4.161], [3.151, 5.315, 8.788], [4.076, 0.637, 4.054], [4.087, 5.175, 6.338], [0.204, 5.181, 7.552], [2.022, 8.595, 1.215], [0.191, 7.524, 3.797], [2.599, 0.745, 6.266], [8.179, 6.474, 7.236], [1.715, 2.037, 6.469], [3.18, 8.746, 7.297], [1.299, 5.897, 5.368], [2.562, 7.708, 2.373], [2.911, 8.592, 3.621], [2.309, 3.443, 6.656], [5.096, 6.896, 7.857], [7.765, 3.159, 3.067], [3.452, 2.815, 2.482], [4.143, 3.29, 4.855], [6.246, 3.014, 3.437], [7.031, 8.052, 5.594], [3.073, 7.445, 4.656], [5.494, 0.51, 3.574], [4.402, 7.35, 5.184], [7.335, 6.08, 2.955], [1.872, 2.054, 3.994], [3.263, 6.097, 3.909], [0.719, 8.794, 4.446], [5.384, 8.2, 1.404], [6.795, 0.913, 8.518], [5.309, 1.276, 6.286], [8.779, 1.046, 4.869], [7.635, 7.579, 3.136], [3.548, 6.604, 2.46], [3.428, 3.933, 5.878], [0.663, 8.789, 7.497], [1.217, 4.368, 3.1], [8.867, 6.401, 4.799], [8.491, 0.705, 2.197], [8.01, 5.358, 4.132], [5.149, 4.932, 1.781], [1.88, 2.14, 0.247], [5.884, 5.83, 2.931], [4.898, 3.201, 8.243], [0.869, 2.185, 5.165], [7.868, 8.328, 1.858], [1.697, 0.613, 3.548], [6.915, 5.411, 5.249], [1.902, 3.005, 2.707], [4.45, 5.914, 5.008], [6.398, 1.643, 4.025], [8.692, 4.061, 3.847], [2.046, 7.132, 5.873], [7.749, 6.74, 5.804], [8.019, 7.473, 0.68], [1.136, 0.709, 2.08]], "Si": [[3.028, 3.463, 8.375], [8.047, 5.716, 1.361], [6.304, 1.983, 1.198], [5.432, 8.155, 6.399], [1.409, 5.758, 0.067], [6.597, 5.859, 7.916], [8.171, 2.412, 8.616]]}}, "structure_relaxed_by_dft": {"cubic_cell_side_angstrom": 8.869, "positions_angstrom": {"B": [[3.834, 5.608, 1.307], [4.96, 1.662, 7.745], [8.177, 0.688, 7.651], [1.665, 7.886, 8.57], [5.215, 4.181, 6.933], [1.198, 6.913, 2.645], [4.001, 1.456, 2.453], [1.355, 8.622, 6.032], [7.889, 1.473, 3.331], [7.451, 3.111, 6.031], [8.346, 2.336, 1.73], [7.81, 4.155, 7.706], [4.582, 3.794, 2.502], [3.378, 2.224, 4.03], [6.609, 8.225, 4.087], [5.054, 6.974, 2.282], [4.857, 8.122, 0.002], [2.838, 0.899, 0.412], [3.946, 1.116, 5.46], [2.005, 5.241, 4.141], [5.739, 3.838, 0.676], [7.675, 0.611, 5.96], [6.79, 8.374, 0.604], [0.963, 1.553, 7.824], [0.993, 4.517, 6.28], [8.751, 7.599, 8.156]], "C": [[0.055, 3.435, 5.319], [4.03, 0.491, 8.359], [7.05, 4.598, 0.257], [6.6, 1.739, 5.641], [6.665, 4.459, 6.442], [5.309, 0.679, 2.059], [5.624, 5.314, 4.347], [2.772, 7.343, 7.22], [0.962, 5.486, 1.911], [1.165, 2.2, 1.613], [3.742, 6.162, 7.54], [5.301, 3.833, 4.094], [3.16, 5.361, 8.774], [4.052, 0.661, 3.924], [4.084, 5.196, 6.325], [0.186, 5.177, 7.542], [2.078, 8.631, 1.2], [0.195, 7.486, 3.769], [2.598, 0.768, 6.253], [8.19, 6.477, 7.222], [1.732, 2.068, 6.501], [3.166, 8.78, 7.315], [1.298, 5.891, 5.382], [2.561, 7.714, 2.344], [2.864, 8.561, 3.6], [2.297, 3.477, 6.662], [5.077, 6.928, 7.847], [7.806, 3.096, 3.13], [3.377, 2.832, 2.443], [4.13, 3.279, 4.87], [6.388, 2.979, 3.647], [7.026, 8.017, 5.574], [3.043, 7.45, 4.629], [5.539, 0.456, 3.579], [4.352, 7.349, 5.226], [7.342, 6.046, 2.948], [1.826, 2.037, 4.002], [3.253, 6.1, 3.892], [0.641, 8.807, 4.311], [5.398, 8.199, 1.389], [6.94, 0.795, 8.581], [5.293, 1.251, 6.278], [0.075, 0.87, 5.157], [7.643, 7.546, 3.114], [3.56, 6.616, 2.442], [3.418, 3.951, 5.867], [0.704, 8.792, 7.552], [1.205, 4.348, 3.113], [8.868, 6.383, 4.789], [8.508, 0.688, 2.163], [8.008, 5.327, 4.132], [5.149, 4.959, 1.765], [1.871, 2.168, 0.251], [5.886, 5.844, 2.916], [4.864, 3.216, 8.183], [0.886, 2.154, 5.215], [7.91, 8.266, 1.834], [1.669, 0.608, 3.52], [6.91, 5.412, 5.239], [1.828, 2.987, 2.734], [4.427, 5.917, 4.967], [6.468, 1.55, 4.064], [8.714, 4.039, 3.864], [2.013, 7.175, 5.86], [7.738, 6.716, 5.787], [8.091, 7.405, 0.673], [1.144, 0.72, 2.061]], "Si": [[3.017, 3.522, 8.394], [8.065, 5.632, 1.362], [6.304, 1.944, 1.072], [5.435, 8.19, 6.403], [1.407, 5.786, 0.066], [6.6, 5.917, 7.967], [8.168, 2.465, 8.547]]}}, "run_times": ["melt and quenches on learned NEPs in LAMMPS, and an anneal on PET-MAD-S 1.6, 6 runs (100 atoms): 3,994 to 8,562 s each on 4 vCPUs (AMD EPYC, Intel Xeon).", "r²SCAN+rVV10 relaxation in VASP, 6 runs (100 atoms): 240 to 1,024 s each on 16 vCPUs (AMD EPYC, Intel Xeon).", "r²SCAN response to a field in VASP, 2 runs (100 atoms): 946 to 1,347 s each on 16 vCPUs (AMD EPYC).", "r²SCAN+rVV10 force constants in VASP (100 atoms): 928 s on 16 vCPUs (AMD EPYC).", "r²SCAN+rVV10 elastic constants in VASP, 5 runs (100 atoms): 335 to 1,223 s each on 16 vCPUs (AMD EPYC, Intel Xeon).", "HSE06 levels in VASP, 4 runs (100 atoms): 59 to 171 s each on 16 vCPUs (AMD EPYC).", "r²SCAN optical spectrum in VASP, 4 runs (100 atoms): 147 to 346 s each on 16 vCPUs (AMD EPYC, Intel Xeon).", "r²SCAN+rVV10 force constants in VASP, with no result: 562 s on 16 vCPUs (AMD EPYC).", "r²SCAN+rVV10 elastic constants in VASP, with no result: 396 s on 16 vCPUs (AMD EPYC).", "r²SCAN response to a field in VASP, with no result, 2 runs: 125 to 2,790 s each on 16 vCPUs (AMD EPYC)."]}